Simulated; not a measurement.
{"formula": "Sr2Au2In", "space_group": "C2/c", "property": "plasma frequency and Fermi velocity", "method": {"name": "r²SCAN", "program": "The DFT code and BoltzTraP2 26.3.1", "known_error": "In our tests on 28 metals, its plasma frequencies missed the measured ones by 13% in the median and were mostly too high, most of all in the magnets Fe and FeSn, at 1.7 and 2.6 times the measured."}, "notes": ["BoltzTraP2 interpolated the bands from 1640 irreducible k-points. The sums over the Fermi surface are at 300 K, without spin–orbit coupling. The plasma frequency is Drude's, unscreened. All electrons are taken to have one mean free path λ, which isn't calculated. Correlations that make electrons heavier are left out."], "structure": {"cell": {"a": 10.987, "b": 6.091, "c": 8.514, "beta": 104.29}, "sites": [["Sr", "8f", 0.1492, 0.1443, 0.1488], ["Au", "8f", 0.1367, 0.3624, 0.4943], ["In", "4e", 0, 0.652, 0.25]], "relaxed_in": "r²SCAN", "starting_structure": "a calculated one from the Alexandria database"}, "values": {"plasma_frequency_eV": 3.29, "rms_fermi_velocity_1e5_m_per_s": 4.2, "resistivity_times_mean_free_path_1e-16_ohm_m2": 21.1, "lowest_plasma_frequency_eV": 3.01, "highest_plasma_frequency_eV": 3.75, "resistivity_times_mean_free_path_along_best_axis_1e-16_ohm_m2": 17.3, "resistivity_times_mean_free_path_along_worst_axis_1e-16_ohm_m2": 23.9}, "ground_state": {"method": "r²SCAN", "program": "dft", "energy_above_hull_meV_per_atom": 29, "magnetic_order": "none"}, "notes_on_the_results": {"notes": ["The plasma frequency is 3.75 eV at 17° from c, 3.04 along b and 3.01 at 17° from the normal to the bc plane, with a root mean square of 3.29. On their own k-mesh, these sums have 0.65 states per eV and atom at the Fermi level.", "The resistivity times λ is 17.3 × 10⁻¹⁶ Ω m² at 15° from c, 23.6 along b and 23.9 at 15° from the normal to the bc plane, with a harmonic mean of 21.1."]}, "run_times": {"this_property": ["r²SCAN single point with band energies, 8 runs (10 atoms, 192 k-points): from 12 s (bands at 86 k-points) to 42 s (bands at 320 k-points) on 16 vCPUs (AMD EPYC), summing to 3.9 min.", "BoltzTraP2, band interpolation and Boltzmann transport, 4 runs (10 atoms): from 4 s (6 bands, 608 irreducible k-points) to 12 s (6 bands, 1,640 irreducible k-points) on 4 vCPUs, summing to 27 s.", "Together these used 64 vCPU-minutes."]}}